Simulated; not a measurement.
{"formula": "Fr2PuO5", "space_group": "P4/mmm", "property": "altermagnetism and spin splitting", "method": {"name": "r²SCAN+U (U = 1 eV on Pu)", "program": "dft", "known_error": "Its classing of a given order agreed with a second analysis for all 137 antiferromagnets in our tests, so it is as sure as the calculated order and structure."}, "notes": ["These values belong to the calculated collinear order, which may well not be the real one, and another order would have others.", "The values leave out spin–orbit coupling.", "The remaining notes are on the crystal's structure and ground state.", "Nearly all the compounds of Fr from which the hull is built are copies of like elements' compounds, so a missing competing phase is likelier than usual.", "The moments on plutonium are the spins alone, without the orbital moment, which opposes the spin and is usually as large or larger. The real moments on plutonium, and their order, may be quite different, or they may vanish.", "r²SCAN+U can choose the wrong magnetic order, or give one to a crystal that really has none."], "caution": "The crystal's structure or ground state is in some doubt; see the notes after the results.", "values": {"is_altermagnet": false, "largest_spin_moment_within_a_sphere_μB": 1.07}, "structure": {"cell": {"a": 6.79, "c": 4.389}, "sites": [["Fr", "2e", 0, 0.5, 0.5], ["Pu", "1a", 0, 0, 0], ["O", "1b", 0, 0, 0.5], ["O", "4j", 0.194, 0.194, 0]], "relaxed_in": "r²SCAN+U (U = 1 eV on Pu)", "starting_structure": "a guess, made by putting other elements into another crystal's structure, with its cell estimated from like compounds, by learned potentials and a fit to DFT's volumes"}, "ground_state": {"method": "r²SCAN+U", "program": "dft", "energy_above_hull_meV_per_atom": 89, "magnetic_order": "antiferromagnetic", "kind_of_order_is_decided_in_this_method": false}, "notes_on_the_results": {"notes": ["In the calculated order, spins are parallel out to 4.39 Å, and opposed in half of the Pu–Pu pairs at 6.79 Å and in half at 8.08 Å. The real crystal's pattern can be another.", "It isn't an altermagnet, since a translation takes one spin's atoms to the other's, which makes the two spins' bands the same at every k-point. None of the orders that were searched is one.", "The remaining notes are on the crystal's structure and ground state.", "The magnetic order is undecided, since the lowest states are too close to rank with confidence.", "The crystal comes out as a metal with its U, which suits insulators: a U favours moments, and an order of charges or orbitals that would open a gap can be missed.", "Spin–orbit coupling takes the ground state's density of states at the Fermi level from 0.48 to 0.31 per eV per atom."]}}